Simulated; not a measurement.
{"formula": "CsB3O5", "space_group": "P2_12_12_1", "property": "relaxed structure and ground state", "method": {"name": "r²SCAN0", "program": "dft", "in_general": "The crystal is relaxed with density functional theory in a plane-wave PAW code, using r²SCAN0, a hybrid of r²SCAN with a quarter of exact exchange, with spin. DFT starts from a learned potential's guess (PET-MAD or PET-OMat) where that lies near the starting structure, and from the starting structure too where the guess goes far. A few collinear magnetic orders are tried wherever a moment survives, and the relaxation keeps the starting symmetry unless such an order lowers it. All this is at 0 K, for perfectly ordered crystals, without zero-point energy, spin–orbit coupling, a Hubbard U or long-range dispersion forces. Here r²SCAN relaxes each crystal first and searches its magnetic orders. r²SCAN0 then relaxes it again on a coarser k-mesh, and its energy is corrected to the usual mesh by the change that r²SCAN shows between the two. In HSE06, where we tested it, that leaves an error of about 2 meV per atom in an insulator, and up to 20 in a metal. Where both functionals give a crystal no moments and a gap of over 0.15 eV, and r²SCAN shows that the coarser mesh displaces its structure, that is corrected in the same way."}, "structure": {"cell": {"a": 5.999, "b": 8.438, "c": 9.603}, "sites": [["Cs", "4a", 0.0065, 0.236, 0.1327], ["B", "4a", 0.0309, 0.926, 0.8036], ["B", "4a", 0.0693, 0.1475, 0.6443], ["B", "4a", 0.2383, 0.6274, 0.0325], ["O", "4a", 0.0453, 0.7702, 0.7749], ["O", "4a", 0.0921, 0.5624, 0.9429], ["O", "4a", 0.1269, 0.4803, 0.6027], ["O", "4a", 0.1674, 0.0305, 0.738], ["O", "4a", 0.2481, 0.2163, 0.5606]], "relaxed_in": "r²SCAN0", "starting_structure": "a measured one from the Crystallography Open Database", "before_relaxation": {"space_group": "P2_12_12_1", "cell": {"a": 6.213, "b": 8.521, "c": 9.17}, "sites": [["Cs", "4a", 0.0196, 0.2412, 0.1293], ["B", "4a", 0.0288, 0.9247, 0.8051], ["B", "4a", 0.0755, 0.149, 0.6477], ["B", "4a", 0.2342, 0.629, 0.0306], ["O", "4a", 0.0376, 0.772, 0.7672], ["O", "4a", 0.0857, 0.5656, 0.9435], ["O", "4a", 0.127, 0.4786, 0.5974], ["O", "4a", 0.1679, 0.0306, 0.7449], ["O", "4a", 0.248, 0.2147, 0.5589]]}}, "values": {"volume_Å3_per_atom": 13.5, "density_g_per_cm3": 3.35, "formation_energy_eV_per_atom": -2.639, "band_gap_eV": 8.32, "least_direct_gap_eV": 8.36, "magnetic_order": "none"}, "measured": ["Measured at an unlisted temperature: a = 6.213 Å, b = 8.521 Å and c = 9.170 Å (Krogh-Moe, Acta Crystallographica B, 1974; COD 2105428). The relaxed volume is 0.1% larger. In the measured cell, the relaxed fractional coordinates put every atom within 0.10 Å of its measured place."], "notes_on_the_results": {"notes": ["Relaxed CsB₃O₅: space group P2_12_12_1, 36 atoms in the primitive cell, 13.50 Å³ per atom, 3.35 g/cm³", "Neighbours: Cs has 9 O at 3.02 to 3.61 Å [2 more O at 3.87 to 3.94 Å]. B1 and B3 have 3 O at 1.35 to 1.39 Å. B2 has 4 O (2 at 1.46 and 2 at 1.47 Å). O1 has 2 B at 1.35 and 1.47 Å (124° apart) and 2 Cs at 3.02 and 3.58 Å. O2 and O3 have 2 B at 1.35 to 1.47 Å (120 to 127° apart) and 2 Cs at 3.23 to 3.61 Å. O4 has 2 B at 1.36 and 1.46 Å (119° apart) and 2 Cs at 3.09 and 3.15 Å. O5 has 2 B at 1.35 and 1.46 Å (123° apart) and 1 Cs at 3.35 Å. The shortest Cs–B distance is 3.50 Å and Cs–Cs 3.94 Å.", "Formation energy: −2.639 eV per atom, from bcc Cs (space group Im-3m), α-rhombohedral B (space group R-3m) and O₂ molecules.", "Magnetism: no moments.", "r²SCAN had relaxed the crystal to 13.67 Å³ per atom.", "Band gap (r²SCAN0): 8.32 eV, indirect, from a point near k = (0, 0.33, 0) to Γ. At their nearest, the two edges' k-points lie 0.25 Å⁻¹ apart. The least direct gap is 8.36 eV, at Γ. On this structure r²SCAN's gap is 6.16 eV, and its least direct gap is 6.19 eV. Here k is in the reciprocal axes of the conventional cell."]}, "run_times": {"this_calculation": ["The learned potential PET-MAD, first guess at the structure, which DFT may not use (36 atoms): 16 s on 4 vCPUs (Intel Xeon).", "r²SCAN single point, 3 runs (36 atoms): from 11 s (90 k-points) to 18 s (72 k-points) on 16 vCPUs (AMD EPYC), summing to 44 s.", "r²SCAN single point (36 atoms, 8 k-points): 13 s on 4 vCPUs (AMD EPYC).", "r²SCAN relaxation (36 atoms, 24 k-points, 9 steps): 35 s on 16 vCPUs (Intel Xeon).", "r²SCAN0 relaxation (36 atoms, 8 k-points, 6 steps): 98 s on 16 vCPUs (Intel Xeon).", "r²SCAN single point with band energies, 2 runs (36 atoms, 24 k-points): 17 s (bands at 58 k-points) and 22 s (bands at 11 k-points) on 16 vCPUs.", "r²SCAN0 single point with band energies (36 atoms, 18 k-points, bands at 1 k-point): 43 s on 16 vCPUs (AMD EPYC).", "Together these used 71 vCPU-minutes."]}}